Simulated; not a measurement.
{"formula": "BaLaAuSe2S", "space_group": "Cmcm", "property": "effective masses", "method": {"name": "r²SCAN+rVV10 without spin–orbit coupling or phonons, as the bare bands' conductivity masses, averaged over each edge's carriers at 300 K", "program": "The DFT code and BoltzTraP2 26.3.1", "known_error": "In our tests against HSE06 with spin–orbit coupling, r²SCAN's mean masses were 8% off for the electrons of 12 semiconductors and 13% off for the holes of nine, which were mostly too light."}, "notes": ["A carrier's mass is the harmonic mean over directions.", "The distance to the next band is the least at one k-point, among the states within 0.1 eV of the edge.", "Spin–orbit coupling on its heavy atoms can change the masses markedly.", "Coordinates of k are in the reciprocal axes of the conventional cell.", "The remaining notes are on the crystal's structure and ground state.", "The gap in r²SCAN+rVV10 is typically 20 to 30% too narrow, by our tests."], "structure": {"cell": {"a": 4.298, "b": 13.997, "c": 10.786}, "sites": [["Ba", "4c", 0, 0.2602, 0.25], ["La", "4a", 0, 0, 0], ["Au", "4c", 0, 0.53, 0.25], ["Se", "8f", 0, 0.3543, 0.5596], ["S", "4c", 0, 0.9251, 0.25]], "relaxed_in": "r²SCAN+rVV10", "starting_structure": "a calculated one from the Open Quantum Materials Database"}, "values": {"electron_mass_mₑ": 0.85, "electron_masses_by_direction_mₑ": {"along a": 0.57, "along c": 1.1, "along b": 1.1}, "electron_density_of_states_mass_mₑ": 0.95, "effective_density_of_conduction_states_at_300_K_per_cm3": 2.3e+19, "conduction_bottom_at": "zone-boundary point k = (0, 1, 0)", "distance_to_the_next_conduction_band_eV": 0.09, "hole_mass_mₑ": 0.66, "hole_masses_by_direction_mₑ": {"along a": 0.36, "along b": 0.96, "along c": 1.5}, "hole_density_of_states_mass_mₑ": 0.72, "effective_density_of_valence_states_at_300_K_per_cm3": 1.5e+19, "valence_top_at": "Γ", "distance_to_the_next_valence_band_eV": 0.1}, "ground_state": {"method": "r²SCAN+rVV10", "program": "dft", "energy_above_hull_meV_per_atom": 16, "magnetic_order": "none"}, "run_times": {"this_property": ["r²SCAN+rVV10 single point with band energies, 6 runs (12 atoms, 48 k-points): from 13 s (bands at 42 k-points) to 49 s (bands at 251 k-points) on 16 vCPUs, summing to 2.5 min.", "BoltzTraP2, band interpolation and Boltzmann transport (12 atoms, 7 bands, 512 irreducible k-points): 18 s on 4 vCPUs (AMD EPYC).", "Together these used 40 vCPU-minutes."]}}